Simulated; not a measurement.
{"formula": "BaAcON", "space_group": "Pca2_1", "property": "Bader charges", "method": {"name": "r²SCAN+rVV10, with Bader's analysis of the density", "program": "our DFT code", "known_error": "In our tests on over 100 crystals, our DFT code's and VASP's mean charges of an element differed by 0.01 e in the median, and by about 0.3 e at most, in perchlorates, where our DFT code's match a calculation with all the electrons."}, "notes": ["A Bader charge is not an oxidation state: in a salt it's usually smaller, and in an alloy it also counts how the atoms share the space.", "Our own script averages the atoms' charges, and gives any maximum of the density on a bond between two like atoms of a non-metal or metalloid to those atoms.", "The values leave out spin–orbit coupling.", "The remaining notes are on the crystal's structure and ground state.", "With spin–orbit coupling a gap in r²SCAN+rVV10 is usually too narrow, so it needn't be nearer the real one than the gap without."], "caution": "The crystal's structure or ground state is in some doubt; see the notes after the results.", "structure": {"cell": {"a": 7.787, "b": 8.938, "c": 5.614}, "sites": [["Ba", "4a", 0.0877, 0.1247, 0], ["Ac", "4a", 0.0827, 0.6246, -0.0036], ["O", "4a", 0.0752, 0.1327, 0.5164], ["N", "4a", 0.0899, 0.6159, 0.5312]], "relaxed_in": "r²SCAN+rVV10", "starting_structure": "a calculated one from the Open Quantum Materials Database"}, "values": {"mean_charges_e": {"Ba": 1.44, "Ac": 1.96, "O": -1.48, "N": -1.91}, "mean_basin_volumes_Å3": {"Ba": 28.2, "Ac": 27.1, "O": 19.2, "N": 23.1}}, "ground_state": {"method": "r²SCAN+rVV10", "program": "our DFT code", "energy_above_hull_meV_per_atom": 67, "magnetic_order": "none"}, "notes_on_the_results": {"notes": ["The remaining notes are on the crystal's structure and ground state.", "The crystal's relaxation moved far from the starting structure.", "At its size, the gap in r²SCAN+rVV10 is typically 20 to 40% too narrow, by our tests, and can be under half the real one."]}, "run_times": {"this_property": ["Our DFT code, r²SCAN+rVV10 single point with Bader charges (16 atoms, 120 k-points): 29 s on 16 vCPUs (Intel Xeon)."]}}